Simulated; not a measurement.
{"subject": "Diffusion of one Pd adatom on Au(100)", "series": ["Adatoms on Au(100), in which the adatom changes", "Pd adatoms on metals' fcc (100) faces, in which the substrate's metal changes"], "substrate": "The cell has Au₈₀ and one adatom, in 11.60 × 11.60 Å at 90°, and is 23.7 Å high. It was cut from the fcc crystal (a = 4.101 Å in r²SCAN+rVV10), with close-packed rows along x, and its lowest 32 atoms are held. The clean slab was relaxed in each semilocal method, also from one random shake, which found nothing lower by over 0.02 eV. No other reconstruction was tried, whatever the real face does.", "method": {"r²SCAN+rVV10": "Plane-wave PAW in the DFT code, with a cutoff of 450 eV (the middle of a smooth one), 3 × 3 k-points centred on Γ, Gaussian smearing of 0.15 eV extrapolated to zero, and a dipole correction. Sites and saddles were run without spin, unless a test of each found a lower magnetic state. Each site and saddle is converged to 0.03 eV/Å on DFT's own forces, and each saddle's DFT curvature along its path is negative or nearly zero, unless a doubt says otherwise. Forces had an SCF tolerance of 1e-6 eV an atom, which is looser than the default. Each energy had the default, and the program's search for lower electronic states.", "PBEsol": "Converged in the same way at its own lattice constant (-0.4%), with a cutoff of 420 eV. Its points began at r²SCAN+rVV10's, and it had no search of its own for other sites or paths.", "RPBE": "Converged in the same way at its own lattice constant (+2.4%), with a cutoff of 420 eV. Its points began at r²SCAN+rVV10's, and it had no search of its own for other sites or paths.", "search": "The learned potential PET-MAD-S v1.6.0, corrected to this case's 14 r²SCAN+rVV10 points, proposed the structures. From 5 unlike places it found 1 site and traced 1 path between sites, and 2 exchanges with one surface atom, of which DFT followed the lowest if it came within about 0.6 eV of the hops. Every energy here is DFT's, but which sites a saddle joins, and the stability of each point in other directions, rest on that corrected potential.", "left_out": "The energies have no zero-point or thermal part, and no spin–orbit coupling. The cell is neutral, and the surface has no defects but those named."}, "known_errors": ["Against 87 measured barriers on flat faces, mostly of metals, r²SCAN+rVV10's median error is 26% (0.08 eV), more often too high than too low, which misses our mark of 20%. Between cases that share an adatom or a substrate and differ by over 0.1 eV, it has the right order in 169 of 186 pairs, with a mean error of 47% of the mean difference. The measurements have errors too, and those of different laboratories sometimes differ severalfold. On the 67 that all three have, the median errors are 25% in r²SCAN+rVV10, 26% in PBEsol and 19% in RPBE.", "Against 26 measured adsorption energies of metal atoms, nearly all on metals, r²SCAN+rVV10's median error is 26% (0.53 eV; always guessing the measured median gives 15%), and it binds too strongly in 21. That misses our mark of 10%.", "A harder search from other starts, begun on another potential, was made for 24 random cases of this sort. It changed none of 31 barriers by over 0.03 eV, and 2 more had a value in only one of the searches. Rearranged structures are only met by chance, and it met one over 0.1 eV below the usual search's lowest in 1 of those cases. In one its lowest site was 1.6 eV (20%) higher.", "In 15 random cases on flat metals, two more layers with a finer k-mesh and more vacuum changed barriers by a mean of 0.01 eV (2% of their mean size) and at most 0.03 eV, and adsorption energies by a mean of 0.04 eV (1% or less of their mean size) and at most 0.14 eV. In 1 case the larger cell gave no barrier. In one more the two cells' lowest sites were unlike structures, 2.8 eV apart.", "In 11 random cases on flat metals, a wider cell changed barriers by a mean of 0.01 eV (3% of their mean size) and at most 0.07 eV, and adsorption energies by a mean of 0.04 eV (1% of their mean size) and at most 0.11 eV. In one more the two cells' lowest sites were unlike structures, 1.1 eV apart."], "meanings": "An adsorption energy is from the clean slab and the free atom, and is negative where the atom binds. A barrier for hopping is the highest saddle on the lowest route that was found from the adatom's lowest site to a copy of it, less that site's energy. A structure counts as rearranged, and not as a site, if an atom of the slab has left its place, or if the adatom lies over 2 Å below where it would touch the slab from above (by covalent radii). In an exchange the adatom takes a surface atom's place, and that atom becomes the adatom. Its barrier also counts from the lowest site.", "energies_eV": {"barrier for hopping, in the easiest direction": {"r²SCAN+rVV10": 0.948, "PBEsol": 1.003, "RPBE": 0.783}, "barrier for exchange with a surface atom": {"r²SCAN+rVV10": 0.369, "PBEsol": 0.418, "RPBE": 0.271}, "adsorption energy": {"r²SCAN+rVV10": -3.825, "PBEsol": -3.792, "RPBE": -2.656}}, "agreement_between_methods": ["The barrier for hopping spans 0.220 eV among these 3 methods, or 24% of their mean size.", "The adsorption energy spans 1.169 eV among these 3 methods, or 34% of their mean size.", "Of the easiest hop and exchange, exchange is lower in r²SCAN+rVV10, PBEsol and RPBE.", "They agree on the sign of each energy that more than one of them gives."], "rates_per_second": {"about": "At 25, 100, 250 and 400 °C, for crossing one copy of that saddle from the site that its barrier counts from, by transition-state theory with no tunnelling or recrossing. Every method takes r²SCAN+rVV10's prefactors, which treat the adatom alone, on a held slab, as a quantum harmonic oscillator. The prefactors haven't been checked against measurements, and an error of 0.1 eV in a barrier changes a rate 49-fold at 25 °C and 5.6-fold at 400 °C.", "hopping, in the easiest direction": {"prefactor": "3.1e12, 3.1e12, 3.1e12, 3.1e12 (from vibrations of 3.7, 3.7 and 4.0 THz at the site, and 3.8 and 4.6 THz across the saddle)", "r²SCAN+rVV10": "3.0e-4, 4.9e-1, 2.3e3, 2.5e5", "PBEsol": "3.5e-5, 8.8e-2, 6.8e2, 9.6e4", "RPBE": "1.8e-1, 8.3e1, 8.9e4, 4.3e6", "fastest_over_slowest": "5.2e3, 9.4e2, 1.3e2, 44"}, "exchange with a surface atom": {"prefactor": "3.1e12, 3.1e12, 3.1e12, 3.1e12 (assumed to be that for hopping in the easiest direction, so these rates may be tenfold off or more)", "r²SCAN+rVV10": "1.8e6, 3.2e7, 8.7e8, 5.4e9", "PBEsol": "2.7e5, 7.0e6, 2.9e8, 2.3e9", "RPBE": "8.2e7, 6.8e8, 7.6e9, 2.9e10", "fastest_over_slowest": "3.1e2, 97, 26, 13"}}, "routes_in_r²SCAN+rVV10": {"barrier for hopping, in the easiest direction": "Routes of this height span the whole plane. On the corrected potential one of them has 1 move, of 2.9 Å, and advances by (0.0, -2.9) Å.", "barrier for exchange with a surface atom": "On the corrected potential the Au atom that is pushed out ends 4.1 Å from where the adatom was."}, "sites_and_saddles_in_r²SCAN+rVV10": {"lowest site": {"place": "a fourfold hollow", "nearest_neighbours_A": "4 Au at 2.65", "height_over_the_clean_slab's_outermost_atom_A": 1.5, "most_displaced_atom_of_the_slab": "Au, by 0.14 Å", "adatom's_Bader_charge_e": 0.05, "adatom's_Hirshfeld_moment_muB": 0.0, "change_in_the_work_function_eV": -0.15, "atoms_around_the_adatom_A": "Pd 0.00 0.00 0.00; Au -1.55 1.55 -1.50; Au 1.55 1.55 -1.49; Au -1.55 -1.55 -1.50; Au 1.55 -1.55 -1.49; Au 0.00 0.00 -3.44"}, "saddle of the hop": {"energy_over_the_lowest_site_eV": 0.948, "place": "a bridge", "nearest_neighbours_A": "2 Au at 2.55", "height_over_the_clean_slab's_outermost_atom_A": 1.88, "most_displaced_atom_of_the_slab": "Au, by 0.21 Å", "adatom's_Bader_charge_e": 0.07, "adatom's_Hirshfeld_moment_muB": 0.0, "change_in_the_work_function_eV": -0.23, "adatom's_rough_share_of_the_motion_along_the_path": 0.91, "atoms_around_the_adatom_A": "Pd 0.00 0.00 0.00; Au 1.65 0.00 -1.95; Au -1.65 0.00 -1.95; Au 1.44 2.88 -1.84; Au 1.44 -2.88 -1.84; Au -1.44 -2.88 -1.84; Au -1.44 2.88 -1.84; Au 0.00 1.43 -3.89; Au 0.00 -1.43 -3.89"}, "saddle of the exchange": {"energy_over_the_lowest_site_eV": 0.369, "nearest_neighbours_A": "3 Au at 2.59, 1 Au at 2.77, 1 Au at 2.80", "height_over_the_clean_slab's_outermost_atom_A": 0.87, "most_displaced_atom_of_the_slab": "Au, by 1.43 Å, with its neighbours 1 Pd at 2.59, 2 Au at 2.63, 1 Au at 2.84, 1 Au at 2.88 Å", "adatom's_Bader_charge_e": 0.05, "adatom's_Hirshfeld_moment_muB": 0.0, "change_in_the_work_function_eV": 0.01, "adatom's_rough_share_of_the_motion_along_the_path": 0.4, "atoms_around_the_adatom_A": "Pd 0.00 0.00 0.00; Au -1.83 -1.83 -0.10; Au -1.20 2.12 -0.87; Au 2.12 -1.20 -0.87; Au 0.38 0.38 -2.72; Au 1.89 1.89 -0.83; Au -2.45 0.47 -2.82; Au 0.47 -2.45 -2.82"}, "end of the exchange": {"nearest_neighbours_A": "1 Au at 2.69, 1 Au at 2.76, 1 Au at 2.80, 1 Au at 2.81, 1 Au at 2.82, 2 Au at 2.85, 2 Au at 3.05", "height_over_the_clean_slab's_outermost_atom_A": -0.11, "most_displaced_atom_of_the_slab": "Au, by 2.57 Å, with its neighbours 1 Pd at 2.69, 2 Au at 2.69, 1 Au at 2.70 Å", "place": "in the place of the atom that it pushed out", "adatom's_Bader_charge_e": 0.07, "adatom's_Hirshfeld_moment_muB": 0.0, "change_in_the_work_function_eV": -0.04, "atoms_around_the_adatom_A": "Pd 0.00 0.00 0.00; Au -1.49 -1.49 1.67; Au 1.39 1.39 -1.94; Au -1.50 1.38 -1.92; Au 1.38 -1.50 -1.92; Au -1.50 -1.50 -1.86; Au 2.85 -0.06 0.08; Au -0.06 2.85 0.08; Au 0.08 -3.05 0.13; Au -3.05 0.08 0.13; Au -0.06 -0.06 -3.98; Au 2.84 2.84 0.10; Au -2.95 2.89 0.10; Au 2.90 -2.95 0.10"}}, "clean_surface": {"work_function_eV": {"r²SCAN+rVV10": 5.12, "PBEsol": 5.16, "RPBE": 4.89}, "top_layer's_d_band_centre_from_the_Fermi_level_eV": {"r²SCAN+rVV10": {"Au": -3.55}}}, "free_atom": {"moment_muB": {"r²SCAN+rVV10": 0.0, "PBEsol": 0.0, "RPBE": 0.0}}, "run_times": ["r²SCAN+rVV10 relaxation of a bulk metal in the DFT code (1 atoms): 8 s on 8 vCPUs (AMD EPYC).", "r²SCAN+rVV10 relaxation of a clean slab (80 atoms): 464 s on 16 vCPUs (AMD EPYC).", "search for sites and paths on the learned potential PET-MAD-S v1.6.0 (81 atoms): 225 s on 8 vCPUs (AMD EPYC).", "r²SCAN+rVV10 single points that steer the search in the DFT code, 4 runs (81 atoms): 17 to 26 s each on one H100.", "search for sites and paths on the learned potential PET-MAD-S v1.6.0, corrected to the DFT points so far, 2 runs (81 atoms): 278 to 309 s each on 8 vCPUs (AMD EPYC).", "r²SCAN+rVV10 points that settle a minimum, and its search for lower states, in the DFT code, 2 runs (81 atoms): 43 to 47 s each on one H100.", "r²SCAN+rVV10 points that settle a saddle, and its search for lower states, in the DFT code, 2 runs (81 atoms): 49 to 54 s each on one H100.", "r²SCAN+rVV10 single point of a clean slab, with the search for lower states, in the DFT code (80 atoms): 709 s on 16 vCPUs (Intel Xeon).", "r²SCAN+rVV10 states of a free atom in the DFT code (1 atoms): 108 s on 8 vCPUs (AMD EPYC).", "r²SCAN+rVV10 single points for the adatom's vibrations in the DFT code, 2 runs (81 atoms): 23 to 26 s each on one H100.", "PBEsol relaxation of a bulk metal in the DFT code (1 atoms): 7 s on 8 vCPUs (AMD EPYC).", "PBEsol relaxation of a clean slab, 2 runs (80 atoms): 29 to 380 s each on 16 vCPUs (AMD EPYC, Intel Xeon).", "PBEsol single point of a clean slab, with the search for lower states, in the DFT code (80 atoms): 315 s on 16 vCPUs (Intel Xeon).", "PBEsol states of a free atom in the DFT code (1 atoms): 14 s on 8 vCPUs (AMD EPYC).", "PBEsol points that settle a minimum, and its search for lower states, in the DFT code (81 atoms): 34 s on one H100.", "PBEsol points that settle a saddle, and its search for lower states, in the DFT code, 2 runs (81 atoms): 32 to 35 s each on one H100.", "RPBE relaxation of a bulk metal in the DFT code (1 atoms): 7 s on 8 vCPUs (AMD EPYC).", "RPBE relaxation of a clean slab, 2 runs (80 atoms): 28 to 1,158 s each on 16 vCPUs (AMD EPYC, Intel Xeon).", "RPBE single point of a clean slab, with the search for lower states, in the DFT code (80 atoms): 595 s on 16 vCPUs (Intel Xeon).", "RPBE states of a free atom in the DFT code (1 atoms): 18 s on 8 vCPUs (AMD EPYC).", "RPBE points that settle a minimum, and its search for lower states, in the DFT code (81 atoms): 30 s on one H100.", "RPBE points that settle a saddle, and its search for lower states, in the DFT code, 2 runs (81 atoms): 37 s each on one H100."]}